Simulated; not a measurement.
{"property": "binding of a point defect to a dislocation", "host": "BN", "host_structure": "zinc-blende", "dislocation": "perfect screw dislocation", "burgers_vector": "1/2⟨110⟩, 2.55 Å long", "line": "⟨110⟩", "form": "another bonding, which relaxed from the start 'shuffle set, in the middle of a six-membered ring' (rings as seen along the line)", "defect": "interstitial Li", "series": ["Interstitials at the perfect screw dislocation (glide set) in c-BN, by defect", "Interstitial Li at the dislocations of c-BN, by dislocation"], "definition": "The defect's energy in the perfect crystal less that at its best place found at the core, each over the same cell without it, so that a positive value means attraction. The defect is defined by the atoms added and removed, and may take any shape. The main value has the Fermi level at the middle of each method's own gap, and on each side the charge that HSE06 makes stable there, among those found. The cores' own bands keep their filling.", "cell": "A periodic cell of 576 atoms, 10.2 Å long along the line, has two straight dislocations of opposite sign. Each lies 13 Å from the nearest other, and the cell was strained to cancel its mean stress, except along the line. They were begun undissociated, and the cell is too small for widely split partials. One dislocation takes the defect.", "method": "Plane-wave PAW DFT in our DFT code, at 0 K, with no vibrations or spin–orbit coupling. Every run has a cutoff of 330 eV (the middle of its fade, and below the program's default for many elements) and Gaussian smearing of 0.01 eV. r²SCAN relaxed the structures, at its own lattice. The values in HSE06 and a dielectric-dependent r²SCAN hybrid (22.4% exact exchange, which is 1/ε∞ in r²SCAN) are single points on those. Each supercell's energy follows our DFT code's search for lower electronic states, magnetic ones included. The reference is a perfect supercell of 576 atoms with the same length along the line. Forces are under 0.02 eV/Å, at the k-point (¼, ¼, ¼). Charged cells have Kumagai and Oba's correction, with r²SCAN's static permittivity (a mean of 6.9), and the two cells are aligned by the potential at the atoms farthest from the cores. A charge counts only where our own test finds its carriers bound to the defect, and not spread through the cell or along a core. A carrier that only a hybrid's own relaxation would trap is missed.", "search": "At the core the learned potential PET-MAD made 91 relaxations, from unlike hollows and other places and from random leaps. At each charge of the main search another learned potential relaxed 71 starts. In 280 more in all, the interstitial had changed places with a near atom. DFT relaxed 27 structures: the lowest of those, and at other charges its own lowest and some with a bond opened. The perfect crystal was searched likewise, with 14 in DFT.", "known_errors": "This kind of calculation missed its small check against measurements. In Si, r²SCAN binds neutral O 44% and neutral B 90% more strongly than measured, and neutral Au 53% more weakly, though measurements average over sites. A weaker check of sites, mostly against images of nitride alloys, passed with 9 of 10: in eight cases in GaN, AlN and diamond (four from one experiment) r²SCAN puts the solute on the observed side of the core, as its size alone would, and in GaN it picks the dislocation that gathers more Al, but not the one that gathers more Mg. Binding energies in other hosts, and the charge levels, are unchecked. In 15 repeats, a cell with 1.8 times the atoms changed r²SCAN's binding by 0.025 eV (3%) on average, and by up to 0.08 eV (20%) for a charged dopant in GaAs. In 5, a longer line changed it by 0.016 eV (1%) on average. In 29 random cases, two searches from different seeds, one twice as wide and neither with exchanges of atoms, gave main values within 0.05 eV in 25. For a vacancy and an interstitial in SiC they differed by 0.6 and 0.7 eV (19 and 66%). In 6 cases the energy at some charge differed by over 0.1 eV, so the other charges and the levels are less sure. On 67 bindings in 14 semiconductors, r²SCAN in VASP differed by 0.024 eV (2%) on average, and at most by 0.18 eV (43%), for Cu in InP. That leaves out five in which VASP ended in another spin state, and those in which it gave no value. In 58 tests of r²SCAN, PBEsol and RPBE on small cells, these settings gave forces within 0.5% of those at 600 eV with the default cores.", "doubts": ["Some of these results are doubtful; see the notes after them."], "charge": {"at_the_core": 1, "in_the_perfect_crystal": 1}, "binding_energy_eV": {"r²SCAN": 2.37, "HSE06": 2.32, "dielectric-dependent r²SCAN hybrid": 2.44}, "agreement": "All find attraction. They span 0.12 eV, or 5% of their mean size.", "by_charge": {"+3": {"r²SCAN at the core": "not calculated", "r²SCAN in the perfect crystal": "leaves holes in a band"}, "+1": {"r²SCAN at the core": "6 N + 6 B at 1.80–2.12 Å, 0.0 μB", "r²SCAN in the perfect crystal": "4 N + 6 B at 1.62–1.90 Å, 0.0 μB", "binding_eV": {"r²SCAN": 2.37, "HSE06": 2.32}}, "0": {"r²SCAN at the core": "6 N + 6 B at 1.80–2.09 Å, 1.0 μB", "r²SCAN in the perfect crystal": "4 B + 6 N at 1.71–2.03 Å, 1.0 μB, and metastable, as freeing carriers to a band gains 0.53 eV"}, "−1": {"r²SCAN at the core": "6 N + 6 B at 1.80–2.14 Å, 0.0 μB", "r²SCAN in the perfect crystal": "6 N + 4 B at 1.70–2.09 Å, 0.0 μB, and metastable, as freeing carriers to a band gains 0.08 eV"}, "−2": {"r²SCAN at the core": "6 N + 6 B at 1.82–2.15 Å, 1.0 μB, but not stable while the clean core is neutral, so the core itself may hold these carriers", "r²SCAN in the perfect crystal": "not calculated"}, "−3": {"r²SCAN at the core": "6 N + 6 B at 1.81–2.23 Å, 0.0 μB, but not stable while the clean core is neutral, so the core itself may hold these carriers", "r²SCAN in the perfect crystal": "leaves electrons in a band"}}, "charge_levels": {"about": "Transitions between the charges that count, in eV above the perfect crystal's valence edge, so with no shallow, hydrogen-like ones. HSE06 has only the charges that r²SCAN makes stable, or nearly so, in or near its gap, at the core or in the crystal. The core's are given only within the window in which the clean core stays neutral, as judged by the clean array's bands and by opening or forming a bond to trap two carriers, with like trials of one.", "r²SCAN": {"crystal's_gap": 5.0, "in_the_perfect_crystal": "none found", "window": [1.66, 3.68], "at_the_core": {"+1/0": 2.68, "0/−1": 3.0}, "binding_eV_with_the_Fermi_level_at_the_window's_ends": [2.37, 4.04]}, "HSE06": {"crystal's_gap": 5.79, "in_the_perfect_crystal": {"+1/−1": 5.65}, "window": [1.71, 4.51], "at_the_core": {"+1/0": 3.36, "0/−1": 3.56}, "binding_eV_with_the_Fermi_level_at_the_window's_ends": [2.32, 4.42]}}, "by_place": {"about": "r²SCAN's binding at each unlike place that it relaxed, with the charge +1 there and in the perfect crystal.", "columns": ["x from the core's middle (Å)", "y", "the clean site's volume (% over the crystal's)", "nearest atoms", "binding (eV)"], "rows": [[-0.6, -1.1, 5.7, "6 N + 6 B at 1.80–2.12 Å", 2.37], [-0.6, -0.9, 7.4, "5 N + 5 B at 1.77–2.14 Å", 1.88]]}, "structures_in_r²SCAN": {"about": "Of the main states. Atoms are given in Å from the guest, with z along the line, and at the core y normal to {111}. The crystal's nearest neighbours are 1.56 Å apart. An interstitial's clean site is the six nearest atoms of the clean cell. A Löwdin charge depends on its basis, and suits only a comparison of the two places.", "clean_core": {"period_ang": 2.55, "in_5.11_ang_of_line": {"rings_of_3_4_5_or_7_atoms": {}, "atoms_without_their_four_usual_neighbours": {"B bonded to 3 N": 2, "N bonded to 3 B": 2}}, "shortest_and_longest_bonds_ang": {"B–N": [1.35, 1.72]}, "least_and_greatest_bond_angle_deg": [99, 122]}, "at_the_core": {"ang_from_the_core's_middle": 1.3, "clean_site's_Voronoi_volume_percent_over_the_crystal's": 5.7, "electron's_potential_energy_at_the_clean_site_over_the_far_atoms'_eV": 0.39, "nearest_atoms": "6 N + 6 B at 1.80–2.12 Å", "host_atoms_that_moved_over_0.3_bonds": 3, "Lowdin_charge_e": 0.86, "moment_added_to_the_cell_muB": 0.0, "charge_correction_eV": 0.15, "atoms": ["Li 0.00 0.00 0.00", "N -0.29 -1.36 1.15", "N 1.16 0.73 -1.17", "B 1.14 -0.82 1.33", "N 1.14 0.72 1.41", "B 1.15 -0.80 -1.36", "N -0.29 -1.33 -1.44", "B -1.43 -0.61 -1.24", "B 0.07 1.54 1.28", "N -1.33 0.92 -1.26", "B 0.09 1.51 -1.45", "N -1.33 0.92 1.33", "B -1.37 -0.62 1.50", "N 1.87 -1.32 -0.01", "B -2.11 1.46 0.03"]}, "in_the_perfect_crystal": {"nearest_atoms": "4 N + 6 B at 1.62–1.90 Å", "host_atoms_that_moved_over_0.3_bonds": 0, "Lowdin_charge_e": 0.85, "moment_added_to_the_cell_muB": 0.0, "charge_correction_eV": 0.16, "atoms": ["Li 0.00 0.00 0.00", "N -0.76 0.54 1.32", "N -0.76 0.54 -1.32", "N 1.53 0.54 0.00", "N 0.00 -1.62 0.00", "B 0.78 1.10 1.34", "B -0.78 -1.10 1.34", "B -0.78 -1.10 -1.34", "B 0.78 1.10 -1.34", "B 1.55 -1.10 0.00", "B -1.55 1.10 0.00"]}}, "notes_on_the_results": {"doubts": ["Atoms over two bonds from the defect moved by up to 0.5 Å, so the core has shifted or been rebuilt, and the value holds for one defect in each 10 Å of line."]}, "run_times": ["r²SCAN relaxation of the host alone in the dipole's cell, with a search for lower electronic states, in our DFT code (576 atoms): 15 s on one H100.", "a search of a defect's sites and shapes, with the learned potential PET-MAD, 2 runs (576 atoms): 526 to 1,096 s each on 16 vCPUs (AMD EPYC 9755).", "r²SCAN relaxation of the defect in the dipole's cell, with a search for lower electronic states, in our DFT code, 27 runs (577 atoms): 15 to 75 s each on one H100.", "relaxations with a learned potential, and not DFT, 18 runs (577 atoms): 11 to 51 s each on one shared H100.", "r²SCAN relaxation of the host after the guest has left, in the dipole's cell, with a search for lower electronic states, in our DFT code, 10 runs (576 atoms): 14 to 23 s each on one H100.", "HSE06 single point of the defect in the dipole's cell, with a search for lower electronic states, in our DFT code, 5 runs (577 atoms): 23 to 26 s each on one H100.", "HSE06 single point of the host alone in the dipole's cell, with a search for lower electronic states, in our DFT code (576 atoms): 22 s on one H100.", "r²SCAN relaxation of carriers that the clean core traps, in the dipole's cell, with a search for lower electronic states, in our DFT code, 8 runs (576 atoms): 23 to 86 s each on one H100.", "HSE06 single point of carriers that the clean core traps, in the dipole's cell, with a search for lower electronic states, in our DFT code (576 atoms): 24 s on one H100.", "dielectric-dependent r²SCAN hybrid single point of the defect in the dipole's cell, with a search for lower electronic states, in our DFT code (577 atoms): 31 s on one H100.", "dielectric-dependent r²SCAN hybrid single point of the host alone in the dipole's cell, with a search for lower electronic states, in our DFT code (576 atoms): 36 s on one H100.", "r²SCAN relaxation of the host alone in the perfect supercell, with a search for lower electronic states, in our DFT code (576 atoms): 13 s on one H100.", "r²SCAN relaxation of the defect in the perfect supercell, with a search for lower electronic states, in our DFT code, 14 runs (577 atoms): 14 to 26 s each on one H100.", "HSE06 single point of the defect in the perfect supercell, with a search for lower electronic states, in our DFT code, 2 runs (577 atoms): 24 s each on one H100.", "HSE06 single point of the host alone in the perfect supercell, with a search for lower electronic states, in our DFT code (576 atoms): 31 s on one H100.", "dielectric-dependent r²SCAN hybrid single point of the defect in the perfect supercell, with a search for lower electronic states, in our DFT code (577 atoms): 29 s on one H100.", "dielectric-dependent r²SCAN hybrid single point of the host alone in the perfect supercell, with a search for lower electronic states, in our DFT code (576 atoms): 41 s on one H100."]}